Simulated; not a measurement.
{"formula": "PdPt4S8", "space_group": "R-3m", "property": "phonon spectrum", "method": {"name": "harmonic phonons by finite displacements in r²SCAN", "program": "The DFT code for the forces and phonopy 4.13 for the interpolation, with our own scripts for the force constants and sums", "known_error": "In our tests on crystals that r²SCAN makes metals without moments, the entropy at 298 K was typically 2% from the measured one and at worst 13% too low (13 crystals), the highest optical frequency at Γ, without any longitudinal shift, typically 4% and at worst 14% (14), and the zone's boundary wasn't tested."}, "notes": ["The force constants are from frozen waves at 4 distinct wavevectors, on a superlattice that is at least 14 Å across. The softest waves were calculated again with more k-points.", "The electrons are smeared by 0.15 eV, which weakens any anomaly that comes from the Fermi surface.", "The sums over the modes are given whether or not the crystal survives to each temperature, and leave out anharmonicity, thermal expansion and the electrons' part.", "The k-points can move a metal's low modes far: in our tests a denser mesh raised one by half in one metal, and made a large imaginary one real in another.", "An instability that the Fermi surface causes between the calculated wavevectors could be missed, as could a weak one to a uniform strain.", "The Debye temperature is that of a Debye spectrum with the same mean frequency, and can lie far from the usual one, which rests on the sound waves.", "Wavevectors q are in the reciprocal axes of the conventional cell.", "The values leave out spin–orbit coupling."], "caution": "Some of these results are doubtful; see the notes after them.", "values": {"has_imaginary_modes": false, "highest_frequency_cm-1": 357, "optical_frequencies_at_gamma_cm-1": [76, 76, 93, 107, 107, 113, 116, 121, 121, 130, 130, 176, 176, 200, 276, 277, 281, 281, 286, 286, 292, 296, 296, 298, 313, 313, 318, 318, 319, 320, 322, 322, 324, 344, 345, 345], "frequencies_at_zone_boundary_cm-1": {"q = (0, 0, 3/2)": [20, 20, 54, 77, 77, 98, 111, 111, 115, 117, 122, 122, 141, 141, 171, 171, 199, 248, 248, 277, 283, 283, 286, 290, 296, 298, 298, 312, 312, 317, 318, 318, 319, 327, 327, 330, 344, 344, 344], "q = (1/2, 0, 1/2)": [45, 51, 66, 78, 78, 80, 83, 96, 100, 117, 123, 140, 141, 146, 174, 176, 195, 200, 224, 284, 290, 291, 295, 295, 297, 301, 304, 306, 311, 314, 317, 318, 320, 320, 321, 322, 353, 354, 357], "q = (0, 1/2, 1)": [48, 60, 70, 72, 80, 89, 93, 98, 111, 116, 123, 137, 141, 149, 171, 180, 229, 235, 268, 271, 275, 286, 295, 296, 298, 301, 304, 304, 311, 312, 312, 315, 317, 320, 323, 324, 351, 352, 356]}, "dispersion_cm-1": {"(ζ, 0, 0)": {"ζ = 0": [0, 0, 0, 76, 76, 93, 107, 107, 113, 116, 121, 121, 130, 130, 176, 176, 200, 276, 277, 281, 281, 286, 286, 292, 296, 296, 298, 313, 313, 318, 318, 319, 320, 322, 322, 325, 344, 345, 345], "ζ = 3/4*": [40, 41, 64, 74, 75, 86, 98, 103, 106, 112, 125, 127, 152, 161, 164, 169, 190, 242, 261, 274, 283, 287, 288, 290, 299, 299, 302, 310, 313, 313, 314, 317, 318, 323, 324, 326, 348, 349, 352], "ζ = 3/2": [48, 60, 70, 72, 80, 89, 93, 98, 111, 116, 123, 137, 141, 149, 171, 180, 229, 235, 268, 271, 275, 286, 295, 296, 298, 301, 304, 304, 311, 312, 312, 315, 317, 320, 323, 324, 351, 352, 356]}, "(ζ, ζ, 0)": {"ζ = 0": [0, 0, 0, 76, 76, 93, 107, 107, 113, 116, 121, 121, 130, 130, 176, 176, 200, 276, 277, 281, 281, 286, 286, 292, 296, 296, 298, 313, 313, 318, 318, 319, 320, 322, 322, 325, 344, 345, 345], "ζ = 1/3*": [48, 58, 63, 77, 78, 92, 94, 104, 106, 108, 124, 128, 131, 166, 166, 188, 195, 218, 258, 268, 286, 291, 292, 294, 299, 300, 308, 308, 311, 312, 316, 317, 317, 320, 320, 321, 354, 354, 355], "ζ = 1/2": [48, 60, 70, 72, 80, 89, 93, 98, 111, 116, 123, 137, 141, 149, 171, 180, 229, 235, 268, 271, 275, 286, 295, 296, 298, 301, 304, 304, 311, 312, 312, 315, 317, 320, 323, 324, 351, 352, 356]}, "(0, 0, ζ)": {"ζ = 0": [0, 0, 0, 76, 76, 93, 107, 107, 113, 116, 121, 121, 130, 130, 176, 176, 200, 276, 277, 281, 281, 286, 286, 292, 296, 296, 298, 313, 313, 318, 318, 319, 320, 322, 322, 325, 344, 345, 345], "ζ = 3/4*": [15, 15, 39, 76, 76, 95, 109, 109, 114, 117, 121, 121, 132, 132, 175, 175, 200, 268, 268, 276, 282, 282, 282, 294, 295, 297, 297, 313, 313, 318, 318, 318, 320, 324, 324, 327, 344, 345, 345], "ζ = 3/2": [20, 20, 54, 77, 77, 98, 111, 111, 115, 117, 122, 122, 141, 141, 171, 171, 199, 248, 248, 277, 283, 283, 286, 290, 296, 298, 298, 312, 312, 317, 318, 318, 319, 327, 327, 330, 344, 344, 344]}}, "density_of_states": {"bin_width_cm-1": 20, "percent_of_modes": [0, 2, 3, 7, 6, 8, 5, 4, 5, 3, 1, 1, 2, 4, 14, 20, 7, 8]}, "mean_frequency_cm-1": 221, "mean_frequency_by_element_cm-1": {"Pd": 87, "Pt": 144, "S": 277}, "debye_temperature_of_the_mean_frequency_K": 424, "widest_gap_cm-1": 14, "branch_groups": [{"branches": 36, "range_cm-1": [0, 330], "kinetic_energy_percent": {"S": 58, "Pt": 33}}, {"branches": 3, "range_cm-1": [344, 357], "kinetic_energy_percent": {"S": 99}}], "zero_point_energy_meV_per_atom": 41.1, "vibrational_free_energy_meV_per_atom": {"50 K": 41, "100 K": 37, "200 K": 22, "298 K": -3, "600 K": -121, "1000 K": -336}, "vibrational_entropy_J_per_K_mol_atoms": {"50 K": 3.1, "100 K": 9.0, "200 K": 20.3, "298 K": 28.7, "600 K": 45.1, "1000 K": 57.7}, "isochoric_heat_capacity_J_per_K_mol_atoms": {"50 K": 5.5, "100 K": 12.2, "200 K": 19.8, "298 K": 22.3, "600 K": 24.2, "1000 K": 24.7}, "isochoric_specific_heat_at_298_K_J_per_g_K": 0.254, "mean_on_site_force_constant_N_per_m": {"Pd": 52, "Pt": 314, "S": 155}, "rms_displacement_along_one_axis_at_298_K_Å": null, "rms_displacement_along_one_axis_at_0_K_Å": null, "rms_displacement_by_axis_at_298_K_Å": null}, "structure": {"cell": {"a": 7.091, "c": 17.596}, "sites": [["Pd", "3a", 0, 0, 0], ["Pt", "3b", 0, 0, 0.5], ["Pt", "9d", 0.5, 0, 0.5], ["S", "6c", 0, 0, 0.2375], ["S", "18h", 0.1608, 0.8392, 0.0943]], "relaxed_in": "r²SCAN", "starting_structure": "a calculated one from the Alexandria database"}, "ground_state": {"method": "r²SCAN", "program": "dft", "energy_above_hull_meV_per_atom": 89, "magnetic_order": "none"}, "notes_on_the_results": {"notes": ["No mode is imaginary at the wavevectors that were calculated. Between them the interpolation dips to 5i cm⁻¹ in a few modes, which is probably its own error.", "The zone's boundary is listed only where a wave doubles the cell. The softest mode there has 74% of its kinetic energy on Pt and 26% on S, and moves the atoms mostly perpendicular to c.", "The displacements are unsettled and may be far off, and the sums at 50 to 200 K are less sure than the rest, since they rest on the longest waves, which the interpolation makes too soft.", "The dispersion's lines are in the reciprocal axes of the conventional cell, and run from Γ up to the wave that doubles the primitive cell. A point with * is interpolated, which is least sure for the lowest branches, and can make a real mode imaginary. Here the interpolation may well make the lowest modes too soft."]}, "run_times": {"this_property": ["r²SCAN single point (13 atoms, 6×6×6 k-mesh): 21 s on 4 vCPUs (Intel Xeon).", "r²SCAN single point, 52 runs: from 16 s (13 atoms, 6×6×6 k-mesh) to 2.6 min (26 atoms, 256 k-points) on 16 vCPUs, summing to 52 min.", "phonopy, phonon spectrum and thermal properties from given force constants (13 atoms): 2 s on 4 vCPUs (AMD EPYC).", "phonopy, phonon density of states from given force constants (13 atoms): 2 s on 4 vCPUs (AMD EPYC).", "phonopy, phonon dispersion from given force constants (13 atoms): 2 s on 4 vCPUs (AMD EPYC).", "Together these used 14 vCPU-hours."]}}